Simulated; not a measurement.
{"title": "Hydrogen abstraction by a radical, on hydroxylated monoclinic ZrO₂(-111), with 4.5 bridging OH per nm²: first ZrCp(NMe₂)₃ binds at O–H and loses NMe₂ as HNMe₂; and in this step the radical O takes a hydrogen from the grafted group's NMe₂", "sort": "hydrogen abstraction by a radical", "process": "Steps of this sort occur in a plasma's half-cycle of atomic layer deposition. These molecules and this surface are one of many combinations that were calculated for comparison, and need not be a working process.", "equation": "O–Zr(C₅H₅)(NMe₂)₂* + O → O–Zr(C₅H₅)(NMe₂)(NMeCH₂)* + OH", "notation": "A star marks what is bound to the surface. The atoms before a grafted atom count the surface's hydrogens that its ligands have taken, and it may be bonded to more. Cp is cyclopentadienyl and NMe₂ is dimethylamido.", "surface": "hydroxylated monoclinic ZrO₂(-111), with 4.5 bridging OH per nm², carrying the product of O–H* + ZrCp(NMe₂)₃ → O–Zr(C₅H₅)(NMe₂)₂* + HNMe₂. Its Zr atom is bonded to two O of the face's own", "molecules": ["ZrCp(NMe₂)₃, (cyclopentadienyl)tris(dimethylamido)zirconium", "O, oxygen atom"], "series": [{"series": "on several surfaces: first ZrCp(NMe₂)₃ binds at X–H and loses NMe₂ as HNMe₂; and in this step the radical O takes a hydrogen from the grafted group's NMe₂", "what_changes": "the surface", "here": "hydroxylated monoclinic ZrO₂(-111), with 4.5 bridging OH per nm²"}, {"series": "on hydroxylated monoclinic ZrO₂(-111), with 4.5 bridging OH per nm²: first a precursor of Zr binds at O–H and loses NMe₂ as HNMe₂; and in this step the radical O takes a hydrogen from the grafted group's NMe₂", "what_changes": "the rest of the precursor", "here": "ZrCp(NMe₂)₃"}], "method": {"slab": "The slab was cut from the bulk crystal, with 3 trilayers, of which the lowest is held. Water was split on it, at places that were sought with the learned potential PET-MAD and ranked in r²SCAN+rVV10. Its back has the same ending, which is held too. The cell has r²SCAN+rVV10's own lattice constants. Every OH bridges two Zr, whereas half of those on the like face of HfO₂ are terminal, so the two differ in their sites as well as their cation. For this record DFT relaxed all but the 45 held atoms of the slab's 154 (Zr₃₇C₉H₂₈N₂O₇₈), in a periodic cell of 11.97 by 12.18 Å at 114° (1.33 nm²) that is 27.5 Å high.", "dft": "Plane-wave PAW DFT in our DFT code, with a cutoff of 540 eV (around which the plane waves fade out), the Γ point alone, Gaussian smearing of 0.01 eV and a dipole correction. Each gas is one molecule in a box, at the same cutoff. Structures were converged on r²SCAN+rVV10's own forces, to 0.03 eV/Å unless a doubt says otherwise, by our optimiser, in which a learned potential only chooses the next point. Each energy is then a single point with a search for lower electronic states, magnetic ones included. The values in HSE06-D3(BJ), rev-vdW-DF2, RPBE and ωB97M-V are such single points on r²SCAN+rVV10's structures, and not those methods' own minima or saddles. RPBE has no dispersion term, so can put a state that dispersion binds, as it does a large adsorbed molecule, far too high.", "search": "The radical was set down by rule at the 2 most open sites, and the path was sought in DFT from there. A wider search, with a learned potential, gave no path that DFT followed without other bonds changing. Another path, or another reaction altogether, may exist.", "zero_point_terms": "They are harmonic, from the vibrations of 7 atoms at and around the reacting bonds, with all the others held. Each is for r²SCAN+rVV10's own states, and needn't suit a method whose value is between others.", "warnings": "The optimiser's points go through the program's interface for dynamics, which can warn of a trajectory's energy whenever the search jumps to an unrelated structure. A real change of electronic state at a given structure shows against its single point, and is then listed as a doubt."}, "known_errors": ["This sort of step hasn't been checked against measurements. Where 17 of our saddles' energies from the gas were set against experiments, mostly for small molecules on silicon and metals, r²SCAN+rVV10 was off by 0.38 eV on average (70% of their mean size), and too low in 16. On the same structures the error was 0.30 eV (55%) in rev-vdW-DF2, 0.28 eV (51%) in RPBE.", "On our structures, mostly of non-metals, VASP's single points repeated 133 of r²SCAN+rVV10's barriers to 0.008 eV on average (1% of their mean size), and 159 reaction energies to 0.012 eV (1%). A finer k-mesh moved such values by under 0.01 eV on average (under 1%), and by 0.17 eV at most.", "Energies are electronic ones, extrapolated to no smearing, with no zero-point, thermal or entropy terms and no spin–orbit coupling. They hold for this slab and coverage, and the slab's size wasn't varied for this case."], "reacting_bonds": {"where_the_product's_search_began": "from a CH₃ bonded to one N and one Zr", "bonds_to_form": ["O155–H141"], "bonds_to_break": ["C137–H141"]}, "outcome": "No path for this step was found, so the barrier is unknown. One search ended thus: “What was to leave only moved into another bond.” The product is the lowest that a separate search with the potential found, relaxed by DFT.", "values": [{"quantity": "barrier", "definition": "No path was found.", "eV": null}, {"quantity": "reaction energy", "definition": "The energy of the products apart less that of the reactants apart. It's negative where the step releases energy.", "eV": {"r²SCAN+rVV10": -1.03, "HSE06-D3(BJ)": -0.84, "rev-vdW-DF2": -1.1, "RPBE": -1.11, "ωB97M-V": -0.81}, "agreement": "The slab's 4 methods with dispersion agree on the sign, and span 0.29 eV, or 28% of r²SCAN+rVV10's value. RPBE, without dispersion, has the same sign as r²SCAN+rVV10.", "zero_point_term_to_add_eV": {"r²SCAN+rVV10": -0.12}}], "states": {"about": "All of these are r²SCAN+rVV10's, unless a key names another method. An atom's number is its place in the cell, and a bonded neighbour is any atom within about 1.3 times the sum of the covalent radii, which at a saddle can be a mere contact. Stiff vibrations are the harmonic ones above 1300 cm⁻¹, of the atoms around the reacting bonds alone. Atoms' moments are Hirshfeld's. A slab's gap and edges are those of the whole thin slab at its k-points, surface states and underside included, so they aren't the material's own. Where a molecule has no bound empty level, its LUMO is a state of its box. The dipole is the whole cell's, and is positive where its positive end is on top.", "in_order": [{"state": "the surface before the step", "is": "a minimum", "lengths_Å": {"C137–H141": 1.1}, "stiff_vibrations_per_cm": [1453, 1495, 1519, 2948, 3013, 3058], "bonded_neighbours_Å": {"C137": "H142 1.09, H141 1.10, H140 1.10, N138 1.47, Zr126 2.86", "H141": "C137 1.10"}, "bader_charges_e": {"C137": 0.27, "H141": 0.02}, "gap_eV": {"r²SCAN+rVV10": 3.81, "HSE06-D3(BJ)": 4.78}, "band_edges_from_the_vacuum_eV": {"r²SCAN+rVV10": {"highest_filled": -5.74, "lowest_empty": -1.93}, "HSE06-D3(BJ)": {"highest_filled": -6.28, "lowest_empty": -1.5}}, "dipole_e_Å": 0.14}, {"state": "the arriving gas", "is": "an atom of O", "bonded_neighbours_Å": {"O155": "none"}, "bader_charges_e": {"O155": 0.0}, "moments_muB": {"molecule": 2.0, "O155": 2.0}}, {"state": "the surface after the step", "is": "a minimum", "stiff_vibrations_per_cm": [1510, 3065, 3186], "bonded_neighbours_Å": {"C137": "H142 1.09, H140 1.09, N138 1.37, Zr126 2.56"}, "bader_charges_e": {"C137": 0.23}, "moments_muB": {"cell": 1.0, "C137": 0.42, "N138": 0.17, "Zr126": 0.16}, "gap_eV": {"r²SCAN+rVV10": 1.42, "HSE06-D3(BJ)": 2.18}, "band_edges_from_the_vacuum_eV": {"r²SCAN+rVV10": {"highest_filled": -4.24, "lowest_empty": -2.82}, "HSE06-D3(BJ)": {"highest_filled": -4.65, "lowest_empty": -2.47}}, "dipole_e_Å": 0.17}, {"state": "the leaving gas", "is": "a molecule of HO", "lengths_Å": {"O155–H141": 0.97}, "stiff_vibrations_per_cm": [3714], "bonded_neighbours_Å": {"H141": "O155 0.97", "O155": "H141 0.97"}, "bader_charges_e": {"H141": 0.56, "O155": -0.56}, "moments_muB": {"molecule": 1.0, "O155": 0.96}, "homo_lumo_gap_eV": {"r²SCAN+rVV10": 2.34, "HSE06-D3(BJ)": 4.1}}]}, "structures": {"about": "Positions in Å of the reacting groups and the atoms that hold them, with the vacuum along +z. The slab is periodic in its plane, so two bonded atoms may be printed a cell apart. The minima and saddles are r²SCAN+rVV10's.", "the surface before the step": "Zr126 9.16 1.52 17.33; C137 11.62 0.06 17.44; N138 10.29 -0.38 17.00; H140 11.66 0.22 18.53; H141 12.37 -0.71 17.21; H142 11.92 0.97 16.93", "the surface after the step": "Zr126 9.21 1.49 17.35; C137 11.50 0.35 17.41; N138 10.46 -0.43 16.95; H140 12.08 0.03 18.27; H142 11.87 1.15 16.78"}, "run_times": ["search for the lowest product with the learned potential PET-MAD and D3(BJ), 2 runs (155 to 164 atoms): 441 to 847 s each on 16 vCPUs (AMD EPYC).", "first guesses at the step's saddles with the learned potential PET-MAD and D3(BJ) (164 atoms): 663 s on 16 vCPUs (AMD EPYC).", "relaxations with a learned potential, and not DFT (154 atoms): 50 s on one shared H100.", "checks of the proposed structures with the learned potential PET-MAD and D3(BJ) (164 atoms): 65 s on 8 vCPUs (AMD EPYC).", "r²SCAN+rVV10 relaxation in our DFT code, with the learned potential PET-MAD choosing the steps, 10 runs (126 to 154 atoms): 38 to 1,368 s each on 16 vCPUs (AMD EPYC, Intel Xeon).", "r²SCAN+rVV10 single point in our DFT code, with a search for lower electronic states, 10 runs (126 to 154 atoms): 76 to 243 s each on 16 vCPUs (AMD EPYC, Intel Xeon).", "r²SCAN+rVV10 relaxation of a molecule in our DFT code, with the learned potential PET-MAD choosing the steps (38 atoms): 38 s on 16 vCPUs (AMD EPYC).", "r²SCAN+rVV10 single point of a molecule in our DFT code, with a search for lower electronic states (38 atoms): 39 s on 16 vCPUs (AMD EPYC).", "r²SCAN+rVV10 relaxation of a molecule in our DFT code, with the learned potential PET-MAD choosing the steps, 2 runs (1 to 2 atoms): 23 to 26 s each on 8 vCPUs (AMD EPYC).", "r²SCAN+rVV10 single point of a molecule in our DFT code, with a search for lower electronic states, 2 runs (1 to 2 atoms): 15 to 25 s each on 8 vCPUs (AMD EPYC).", "r²SCAN+rVV10 search for saddles and their ends in our DFT code, with the learned potential PET-MAD choosing the steps (155 atoms): 6,220 s on 16 vCPUs (AMD EPYC).", "rev-vdW-DF2 single point of a molecule in our DFT code, with a search for lower electronic states, 2 runs (1 to 2 atoms): 21 to 33 s each on 8 vCPUs (AMD EPYC).", "RPBE single point of a molecule in our DFT code, with a search for lower electronic states, 2 runs (1 to 2 atoms): 8 to 10 s each on 8 vCPUs (AMD EPYC).", "HSE06-D3(BJ) single point of a molecule in our DFT code, with a search for lower electronic states, 2 runs (1 to 2 atoms): 9 to 10 s each on 8 vCPUs (AMD EPYC).", "ωB97M-V single point of a molecule in our DFT code, with a search for lower electronic states, 2 runs (1 to 2 atoms): 20 to 30 s each on 8 vCPUs (AMD EPYC).", "rev-vdW-DF2 single point in our DFT code, with a search for lower electronic states, 2 runs (153 to 154 atoms): 68 to 134 s each on 16 vCPUs (AMD EPYC).", "RPBE single point in our DFT code, with a search for lower electronic states, 2 runs (153 to 154 atoms): 55 to 319 s each on 16 vCPUs (AMD EPYC, Intel Xeon).", "HSE06-D3(BJ) single point in our DFT code, with a search for lower electronic states (154 atoms): 18 s on one H200.", "ωB97M-V single point in our DFT code, with a search for lower electronic states (154 atoms): 45 s on one H200.", "HSE06-D3(BJ) single point in our DFT code, with a search for lower electronic states (153 atoms): 903 s on 16 vCPUs (Intel Xeon).", "ωB97M-V single point in our DFT code, with a search for lower electronic states (153 atoms): 1,544 s on 16 vCPUs (Intel Xeon).", "r²SCAN+rVV10 force constants by finite differences in our DFT code, 2 runs (153 to 154 atoms): 515 to 1,027 s each on 16 vCPUs (Intel Xeon).", "r²SCAN+rVV10 force constants by finite differences in our DFT code, 2 runs (1 to 2 atoms): 32 to 58 s each on 8 vCPUs (AMD EPYC).", "search for the step's paths with the learned potential PET-MAD and D3(BJ) (155 atoms): 6,162 s on 16 vCPUs (AMD EPYC)."]}